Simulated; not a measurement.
{"material": "amorphous Ge₃₆As₃₀Te₃₄", "family": "selector and phase-change alloys", "design": {"base": "Ge", "second": "As", "second_percent": 30, "third": "Te", "third_percent": 34, "fourth": null, "fourth_percent": 0}, "nominal_atomic_percent": {"As": 30.0, "Ge": 36.0, "Te": 34.0}, "method": "One cell of this glass, which learned potentials quenched from the melt and DFT then relaxed. One cell's values scatter about the glass's. The melts were cooled under a load, which was chosen to bring six trial glasses near their measured densities. So fast a quench leaves more disorder than a real glass has, and the composition may really crystallise or unmix. VASP then calculated the cells in r²SCAN+rVV10 at one k-point, without spin. A cell counts as relaxed if no force is over 0.15 eV/Å. A learned potential proposes how the ions follow a strain or a field, and directions in which it slides are pinned. That can leave one cell's modulus a fifth too high. The moduli are Voigt's averages, an upper bound. Neighbours are counted within 0.4 Å of the sum of their covalent radii but not across four-membered rings, and their means are over the atoms. The mean bond length averages each kind of bond's median. The formation energy is from the elements' crystals and molecules, whose runs had their own cutoff and k-meshes, with no correction. The electrons' responses are plain r²SCAN's. The spectrum is of independent electrons on a finer mesh, with the empty bands raised by HSE06's shift. Tauc's line is fitted where α is 100,000 to 400,000 per cm. The index is at 1550 nm, from that spectrum alone. The index leaves out the defects' absorption, below the Tauc gap or under 0.25 eV in r²SCAN. A nearly gapless cell's index can be a fifth from the others'.", "check_against_measurements": {"summary": "Against measurements on chalcogenide films and glasses, this method's mean error, and its root-mean-square error in a change, were: density 3% low and 4% (32 cases, and 1 with no value); Young's modulus 14% low and 20% (32 cases); index 7% high and 11% (18 cases); dielectric constant κ 4% high and 24% (8 cases, and 2 with no value); Tauc gap 22% low and 29% (27 cases). Over amorphous materials of all sorts, they were 1% high and 2% for 50 bond lengths, and 1% high and 13% for 53 coordination numbers. Between like materials the Tauc gap did no better than predicting no change. There were too few cases to judge dielectric constant κ. No formation energy or thermal conductivity was compared.", "properties": {"density": {"bar": "met", "least_change_taken_as_resolved": "10%"}, "Young's modulus": {"bar": "missed, with an error in a change of 20%, against a bar of 13% and 44% for predicting no change", "least_change_taken_as_resolved": "22%"}, "refractive index": {"bar": "missed, with an error in a change of 11%, against a bar of 3.5% and 22% for predicting no change", "least_change_taken_as_resolved": "13%"}, "mean bond length": {"bar": "missed, with an error in a change of 2.7% among films, against a bar of 2% and 22% for predicting no change", "least_change_taken_as_resolved": "4%"}, "mean coordination number": {"bar": "missed, with an error in a change of 13% (15% among films), against a bar of 10% and 69% for predicting no change", "least_change_taken_as_resolved": "17%"}}, "failed": {"Tauc gap, between like materials": "an error in a change of 29%, against a bar of 9% and 24% for predicting no change"}}, "atoms_in_the_cell": {"As": 30, "Ge": 36, "Te": 34}, "density_g_per_cm3": 5.202, "youngs_modulus_gpa": 30.66, "mean_coordination": 3.1, "mean_bond_length_angstrom": 2.599, "formation_energy_ev_per_atom": 0.078, "bulk_modulus_gpa": 19.341, "shear_modulus_gpa": 12.405, "failures": [], "structure_from_the_learned_potential": {"cubic_cell_side_angstrom": 14.239, "positions_angstrom": {"As": [[13.683, 9.382, 0.287], [13.698, 11.623, 1.307], [10.067, 11.266, 13.822], [11.427, 9.992, 10.695], [8.527, 1.028, 12.967], [7.972, 9.69, 8.958], [6.57, 2.246, 11.919], [7.261, 9.424, 13.617], [9.743, 3.772, 10.865], [3.044, 6.643, 9.143], [5.447, 3.206, 5.533], [2.078, 5.97, 11.309], [10.924, 12.225, 8.319], [3.98, 4.387, 8.932], [14.094, 4.692, 7.144], [11.902, 0.652, 0.377], [10.217, 1.407, 11.205], [3.087, 14.044, 5.533], [10.865, 8.463, 6.623], [1.302, 12.815, 0.089], [4.201, 0.326, 3.434], [7.87, 11.778, 10.254], [10.084, 11.982, 11.375], [7.675, 1.25, 8.628], [9.726, 8.359, 10.006], [5.227, 1.179, 9.063], [1.43, 6.535, 7.214], [7.498, 3.408, 9.967], [5.054, 5.196, 6.875], [0.694, 3.02, 0.455]], "Ge": [[6.285, 10.947, 11.969], [3.445, 13.156, 11.43], [2.092, 8.779, 2.505], [9.566, 10.506, 7.259], [13.497, 1.431, 5.494], [8.536, 7.97, 12.062], [12.704, 9.684, 5.389], [10.743, 3.816, 8.647], [4.041, 11.671, 5.332], [8.678, 11.366, 5.072], [2.849, 3.676, 13.476], [12.064, 7.514, 1.983], [1.332, 9.366, 12.883], [10.069, 14.226, 6.947], [14.066, 0.659, 10.657], [2.565, 12.868, 2.31], [7.612, 2.521, 6.473], [5.642, 7.558, 13.277], [6.714, 3.652, 14.016], [12.128, 12.581, 13.936], [11.546, 9.395, 13.128], [2.083, 11.094, 11.216], [6.573, 14.001, 3.972], [1.498, 10.951, 8.74], [12.661, 11.925, 6.631], [9.711, 8.296, 4.461], [1.141, 8.826, 6.055], [5.587, 10.787, 3.259], [11.89, 5.381, 5.264], [4.176, 1.57, 6.871], [3.176, 7.613, 12.927], [0.078, 0.663, 0.727], [0.109, 4.557, 2.637], [4.269, 5.072, 2.374], [3.026, 5.697, 5.595], [12.407, 1.592, 12.385]], "Te": [[6.74, 12.757, 6.304], [11.777, 13.682, 4.791], [13.157, 4.026, 13.073], [7.206, 9.084, 4.703], [6.624, 6.056, 0.952], [3.97, 7.614, 4.11], [1.603, 11.093, 4.077], [9.977, 6.014, 3.276], [12.22, 3.11, 3.752], [13.764, 9.285, 8.242], [0.006, 7.549, 11.546], [6.66, 6.385, 11.169], [8.437, 1.592, 4.162], [2.276, 1.166, 11.827], [10.479, 7.047, 13.564], [0.852, 0.591, 3.189], [11.079, 9.929, 2.908], [5.327, 13.03, 13.207], [12.016, 1.626, 8.076], [9.009, 2.803, 0.623], [13.88, 7.034, 4.045], [9.115, 4.673, 6.788], [13.554, 12.426, 11.626], [12.601, 5.555, 9.08], [4.534, 12.922, 9.052], [4.087, 10.125, 1.201], [2.074, 2.752, 8.024], [2.28, 6.079, 0.763], [4.653, 2.508, 0.954], [2.182, 3.672, 4.153], [0.551, 13.13, 7.648], [4.337, 9.617, 10.786], [7.375, 12.385, 2.102], [3.524, 9.881, 7.326]]}}, "structure_relaxed_by_dft": {"cubic_cell_side_angstrom": 14.321, "positions_angstrom": {"As": [[13.789, 9.449, 0.202], [13.826, 11.684, 1.225], [10.191, 11.449, 13.911], [11.256, 9.848, 10.783], [8.867, 1.269, 13.199], [7.907, 9.63, 9.067], [6.847, 1.849, 11.797], [7.373, 9.589, 13.8], [9.814, 3.785, 10.8], [2.999, 6.808, 9.072], [5.488, 3.323, 5.456], [2.106, 6.003, 11.236], [10.872, 12.241, 8.43], [4.184, 4.678, 8.931], [0.237, 4.299, 7.299], [12.068, 0.636, 0.266], [10.379, 1.454, 11.278], [3.077, 14.28, 5.497], [10.984, 8.495, 6.864], [1.4, 12.887, 0.083], [4.243, 0.462, 3.381], [7.848, 11.755, 10.323], [10.088, 11.962, 11.393], [7.73, 1.189, 8.436], [9.51, 8.207, 10.261], [5.265, 1.295, 8.987], [1.322, 6.506, 7.248], [7.595, 3.268, 9.903], [5.102, 5.35, 6.756], [0.815, 3.058, 0.452]], "Ge": [[6.332, 10.971, 12.091], [3.491, 13.222, 11.448], [1.907, 8.769, 2.525], [9.52, 10.479, 7.353], [13.437, 1.35, 5.519], [8.349, 7.787, 12.404], [12.721, 9.809, 5.663], [10.87, 3.689, 8.613], [4.05, 11.877, 5.281], [8.662, 11.335, 5.129], [2.864, 3.874, 13.466], [12.246, 7.526, 2.128], [1.357, 9.384, 12.874], [9.995, 14.193, 6.99], [14.229, 0.744, 10.694], [2.498, 13.106, 2.391], [7.667, 2.53, 6.324], [5.397, 8.228, 0.007], [6.696, 3.808, 13.316], [12.331, 12.658, 13.864], [11.516, 9.447, 13.251], [2.126, 11.125, 11.183], [6.565, 14.011, 3.927], [1.598, 10.993, 8.669], [12.638, 12.032, 6.761], [9.842, 8.267, 4.669], [0.776, 8.93, 5.937], [5.567, 10.693, 3.362], [11.92, 5.188, 5.29], [4.203, 1.695, 6.797], [3.342, 7.748, 12.844], [0.162, 0.676, 0.635], [0.172, 4.536, 2.636], [4.398, 5.3, 2.42], [2.948, 5.745, 5.588], [12.584, 1.683, 12.414]], "Te": [[6.772, 12.852, 6.309], [11.732, 13.632, 4.823], [13.19, 4.088, 13.347], [7.317, 8.997, 4.802], [6.645, 6.584, 1.521], [3.834, 7.697, 4.121], [1.584, 11.184, 4.073], [10.15, 6.004, 3.381], [12.311, 3.03, 3.651], [13.946, 9.314, 8.455], [0.016, 7.515, 11.616], [6.471, 5.985, 11.774], [8.451, 1.529, 4.024], [2.316, 1.116, 12.024], [10.454, 7.104, 13.849], [0.713, 0.585, 3.178], [11.255, 9.917, 3.144], [5.3, 13.045, 13.302], [12.009, 1.428, 8.097], [9.0, 3.622, 0.16], [14.013, 6.935, 4.145], [9.292, 4.615, 6.703], [13.605, 12.554, 11.472], [12.921, 5.192, 9.15], [4.459, 13.152, 8.995], [3.95, 10.166, 1.219], [2.24, 2.878, 8.486], [2.389, 6.19, 0.738], [4.869, 2.922, 0.69], [2.107, 3.61, 4.315], [0.569, 13.16, 7.594], [4.443, 9.558, 10.862], [7.327, 12.293, 2.13], [3.733, 10.106, 7.282]]}}, "run_times": ["melt and quench on a learned NEP in LAMMPS, and an anneal on PET-MAD-S 1.6, 6 runs (100 atoms): 699 to 730 s each on 4 vCPUs (Intel Xeon).", "r²SCAN+rVV10 relaxation in VASP, 6 runs (100 atoms): 370 to 1,759 s each on 16 vCPUs (AMD EPYC, Intel Xeon).", "r²SCAN response to a field in VASP, 2 runs (100 atoms): 2,325 to 2,541 s each on 16 vCPUs (Intel Xeon).", "r²SCAN+rVV10 force constants in VASP, 2 runs (100 atoms): 610 to 643 s each on 16 vCPUs (AMD EPYC).", "r²SCAN+rVV10 elastic constants in VASP, 6 runs (100 atoms): 602 to 1,612 s each on 16 vCPUs (AMD EPYC, Intel Xeon).", "HSE06 levels in VASP, 4 runs (100 atoms): 211 to 277 s each on 16 vCPUs (AMD EPYC, Intel Xeon).", "r²SCAN optical spectrum in VASP, 4 runs (100 atoms): 327 to 624 s each on 16 vCPUs (AMD EPYC, Intel Xeon).", "r²SCAN response to a field in VASP, with no result, 2 runs: 58 to 82 s each on 16 vCPUs (Intel Xeon)."]}